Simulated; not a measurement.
{"step": "SiI2N(CH3)2* → N(CH3)2* + SiI2*", "face": "tetragonal WSi₂(112)", "about": "Part of a network of reactions for the thermal atomic layer deposition of WSi2 on itself. The slab was cut from the crystal at rev-vdW-DF2's lattice (a = 3.226, c = 7.858 Å), and is 8.4 Å thick, with its lowest 57% of atoms held and Si outermost. In rev-vdW-DF2 it had the lowest surface energy of 19 endings of 9 low-index faces that aren't polar, each in its smallest cell, at chemical potentials midway between those of the film's equilibria with its two neighbouring solids. In rev-vdW-DF2's tests of this slab with Cl, CO and an adatom, a finer k-mesh than the energies' moved an energy of adsorption by up to 0.005 eV (0.3%), a wider cell (where the site was the same) by 0.04 eV (2.4%), and more held layers by 0.09 eV (5.5%), where the percentages are of those energies' mean size. Its outer atoms shift off their symmetric places, in patterns that lie within 0.02 eV a cell of one another. The film is taken to be this form of the crystal, though it may grow in another, or be amorphous.", "method": "Plane-wave PAW DFT in our DFT code. rev-vdW-DF2 made the structures and vibrations, from starts that learned potentials proposed, and r²SCAN+rVV10, optB88-vdW and RPBE are single points on those structures. optB88-vdW is close kin to rev-vdW-DF2, so their agreement shows little, and RPBE has no dispersion, so it binds large fragments too weakly. A star marks what is adsorbed. Each fragment is alone in its cell on a clean face, where a film that grows is crowded and rough. Energies are electronic, with no zero-point energy unless they say so. The slab is W24Si60, with its lowest 48 atoms held, in a cell of 1.24 nm² by 25 Å, with a dipole correction. Its k-mesh is 2×2 shifted for structures and 3×3 for energies, which are extrapolated from a Gaussian smearing of 0.2 eV. Each energy had a search for lower electronic states. rev-vdW-DF2's also tested for a magnet, and the other methods have spin only where it found one. Wavenumbers are with the slab held still, so by the reduced mass the stretch of a bond to one of its atoms is too low, by up to about half where that atom is much the lighter. Reactants and products are each at their lowest found, and apart, from runs that aren't among those timed here. Atoms count as bonded within 1.22 times the sum of their covalent radii plus 0.1 Å, and hollows of different stacking aren't told apart.", "search": "The learned potential PET-MAD began 18 scans and 40 guesses with the bonds half made, and refined the lowest, which it also tried at 24 other places. Another learned potential climbed from 32 copies of the lowest tops. DFT tried 2 of the lowest paths, and a lower one may exist. Moves between sites and conformers are taken to be faster than the step. One calculator jumped between all these structures, which is the likely cause of any warning on its trajectory's energy.", "known_errors": ["Against 15 barriers of small molecules on Ru, Rh, Ir and NiAl, derived from measurements (three are those of functionals that match molecular beams, one of them RPBE), the mean absolute error was 0.41 eV (46% of the mean size) in rev-vdW-DF2, 0.50 (55%) in r²SCAN+rVV10, 0.35 (39%) in optB88-vdW and 0.16 (18%) in RPBE. On average rev-vdW-DF2 put the 7 from the gas 0.56 eV (77%) too low, the 5 splittings on the surface 0.29 eV (31%) too low and the 3 recombinations 0.28 eV (22%) too high. In rev-vdW-DF2, 29 differences between them of over 0.2 eV (0.87 on average) were 58% off, and 86% had the right sign. So rev-vdW-DF2 missed our pass mark (0.2 eV and 25%, with differences under 50% off and 85% right in sign). RPBE met it. Trends between faces are barely tested. No measured case had a halogen, a precursor or a large ligand, or was on Mo or a silicide.", "A random 162 steps were searched again on PET-MAD alone, about three times as hard and from another seed. In rev-vdW-DF2 its top was over 0.1 eV lower (about 14% of a typical barrier) in 24, and that much higher in 11. Only 10 of the lower ones were converged saddles that lead to the products, and those were at most 0.5 eV lower.", "As a test of the program alone, VASP made r²SCAN+rVV10 single points on the same structures for 1099 steps of smaller fragments without spin. Its barriers differed from our DFT code's by a mean 0.004 eV (0.6% of their mean size), and by at most 0.03."], "outcome": "The top is a saddle that was converged on DFT's forces, with a negative curvature along its mode. DFT relaxations from its two sides gave the structures before and after it. Those could stop at 0.05 eV/Å, so either may be a shelf and no true minimum.", "top_above_the_reactants_eV": {"rev-vdW-DF2": 0.17, "r²SCAN+rVV10": 0.26, "optB88-vdW": 0.12, "RPBE": 0.09, "range": "0.17 eV, 106% of their mean size (0.14 eV without RPBE)"}, "reaction_energy_eV": {"rev-vdW-DF2": 0.01, "r²SCAN+rVV10": 0.01, "optB88-vdW": -0.05, "RPBE": -0.39, "range": "0.40 eV, 348% of their mean size (0.06 eV without RPBE)", "signs": "too near zero to tell"}, "rates": {"about": "By transition-state theory, at kT/h over the highest in free energy of the top and the two sides, with no tunnelling, diffusion or count of equivalent paths. Where two fragments meet, a constant is per site, and is to be multiplied by both coverages. The adsorbate's atoms vibrate harmonically on a rigid slab, with imaginary modes and those under 50 cm⁻¹ raised to that, which understates the entropy of what is loosely bound.", "°C": [200, 300, 400], "forward": {"rev-vdW-DF2_zero_point_change_to_the_top_eV": -0.04, "rev-vdW-DF2_prefactor_over_the_top_at_300_°C_per_s": "1.1e+13", "log10_rate_constant_per_s": {"rev-vdW-DF2": [11.6, 11.9, 12.1], "r²SCAN+rVV10": [10.6, 11.1, 11.4], "optB88-vdW": [12.1, 12.3, 12.4], "RPBE": [12.4, 12.6, 12.7], "range": [1.8, 1.5, 1.3], "range_without_RPBE": [1.5, 1.2, 1.0]}}, "backward": {"rev-vdW-DF2_zero_point_change_to_the_top_eV": 0.0, "rev-vdW-DF2_prefactor_over_the_top_at_300_°C_per_s": "2.9e+11", "log10_rate_constant_per_s": {"rev-vdW-DF2": [9.8, 10.1, 10.3], "r²SCAN+rVV10": [8.8, 9.2, 9.6], "optB88-vdW": [9.6, 9.9, 10.1], "RPBE": [6.3, 7.2, 7.9], "range": [3.5, 2.9, 2.4], "range_without_RPBE": [1.0, 0.9, 0.7]}}}, "in_rev-vdW-DF2": {"apart": {"SiI2N(CH3)2*": "N to 1 Si; Si to 1 Si and 1 W; I to 1 Si", "N(CH3)2*": "N to 1 Si", "SiI2*": "Si to 1 Si and 1 W"}, "along_the_path": {"before": {"eV_against_the_top_on_the_structures_mesh": -0.13, "parting_N5–Si10_Å": 1.97, "bonded": "N to 1 Si; Si to 2 Si and 1 W"}, "top": {"eV_against_the_top_on_the_structures_mesh": 0.0, "parting_N5–Si10_Å": 2.59, "bonded": "N to 1 Si; Si to 1 Si and 1 W"}, "after": {"eV_against_the_top_on_the_structures_mesh": -0.02, "parting_N5–Si10_Å": 3.08, "bonded": "N to 1 Si; Si to 1 Si and 1 W"}}, "at_the_top": {"bonds_to_the_slab_Å": {"N5–Si(s)": [1.81], "Si10–Si(s)": [2.39], "Si10–W(s)": [2.56]}, "own_bonds_Å": {"C1–N5": 1.47, "N5–C6": 1.48, "Si10–I11": 2.53, "Si10–I12": 2.52}, "bader_charge_e": -0.66, "bader_charges_e": {"C1": 0.3, "N5": -1.36, "C6": 0.3, "Si10": 0.88, "I11": -0.43, "I12": -0.43}, "work_function_eV": {"clean": 4.63, "with_it": 4.61}, "d_band_centre_of_the_bonded_atoms_when_clean_eV": -0.31, "largest_move_of_a_slab_atom_Å": 0.28, "wavenumbers_cm-1": "44i 27 42 53 64 69 103 106 166 179 217 226 267 281 338 358 386 525 896 1017 1064 1098 1121 1206 1381 1406 1411 1426 1429 1444 2884 2888 2972 2974 3012 3021", "structure_Å": "C1 0.00 0.00 2.48; H2 -0.28 -0.19 3.53; H3 -0.88 0.40 1.95; H4 0.80 0.76 2.45; N5 0.46 -1.26 1.86; C6 1.65 -1.74 2.59; H7 2.03 -2.67 2.15; H8 2.45 -0.98 2.57; H9 1.38 -1.93 3.64; Si10 -1.41 -2.98 1.38; I11 -0.28 -4.73 2.81; I12 -3.08 -1.77 2.84; Si(s) 0.68 -1.19 0.07; W(s) -1.18 -2.66 -1.15; Si(s) -2.86 -4.41 0.14"}}, "doubts": ["Some of these results are doubtful; see the notes after them."], "notes_on_the_results": {"doubts": ["SiI2* has a pose 0.14 eV lower in rev-vdW-DF2 that counts as broken, though its I–Si distance is only 3.29 Å, so its energy depends on where a bond is taken to end."]}, "run_times": ["a search for a fragment's poses with the learned potential PET-MAD (96 atoms): 674 s on 16 vCPUs (Intel Xeon).", "a search for a step's saddles with the learned potential PET-MAD (96 atoms): 570 s on 16 vCPUs (AMD EPYC).", "rev-vdW-DF2 search for a saddle and its ends in our DFT code, with the learned potential PET-MAD choosing the steps (96 atoms): 546 s on 16 vCPUs (Intel Xeon).", "rev-vdW-DF2 relaxation of a slab in our DFT code (84 atoms): 26 s on 16 vCPUs (AMD EPYC).", "rev-vdW-DF2 single point on a slab in our DFT code, with a search for lower electronic states, 3 runs (84 to 96 atoms): 16 to 216 s each on 16 vCPUs (AMD EPYC).", "r²SCAN+rVV10 single point on a slab in our DFT code, with a search for lower electronic states, 2 runs (84 to 96 atoms): 82 to 123 s each on 16 vCPUs (AMD EPYC).", "optB88-vdW single point on a slab in our DFT code, with a search for lower electronic states, 2 runs (84 to 96 atoms): 29 to 96 s each on 16 vCPUs (AMD EPYC, Intel Xeon).", "RPBE single point on a slab in our DFT code, with a search for lower electronic states, 2 runs (84 to 96 atoms): 19 to 51 s each on 16 vCPUs (AMD EPYC, Intel Xeon).", "searches for saddles and their ends with a learned potential, and not DFT (96 atoms): 26 s on one shared H100.", "rev-vdW-DF2 force constants of an adsorbate by finite differences in our DFT code, 2 runs (96 atoms): 1,456 to 1,758 s each on 16 vCPUs (Intel Xeon)."]}